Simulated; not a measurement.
{"formula": "Hf4Rh7Si6", "space_group": "Im-3m", "property": "optical response and colour of a metal", "method": {"name": "r²SCAN", "program": "dft", "known_error": "In our tests on 21 metals, its reflectance near 633 nm missed the measured one by 4 percentage points in the median, but by 19 to 28 in copper, TiN and AuAl₂, and in an earlier test by 38 in VN."}, "notes": ["The spectrum is that of independent particles, without local fields or spin–orbit coupling. The free electrons' damping isn't calculated, but taken as 0.1 eV. The transitions between bands are smeared by 0.1 eV, and their lifetimes, which would smooth peaks and dips, are left out.", "A reflectance is a flat surface's at normal incidence, and the colour is that of its mirror reflection in daylight. They and ε are means over polarisations. The film is free-standing and has that mean ε, and the sunlight is AM1.5G. The sphere is far smaller than the wavelength, and a value for a range is a mean over photon energy. The dip is the lowest clear local minimum from 390 to 750 nm, and its place is only rough.", "The lowest plasmon is taken as the first energy at which ε₁ rises through zero with an ε₂ under 2, or under 5 if that zero is sharp. The strongest peak of energy loss can lie far higher. Over 8 eV ε₁ often grazes zero, so the plasmon can be many eV wide, and another zero could have counted. Its energy hasn't been tested against measurement."], "values": {"unscreened_plasma_energy_of_free_electrons_eV": 2.03, "lowest_plasmon_eV": 20.86, "interband_onset_eV": null, "reflectance_percent": {"450 nm": 54, "550 nm": 50, "633 nm": 58, "650 nm": 58}, "permittivity_at_633_nm": {"ε1": 12, "ε2": 34}, "dip_in_reflectance": {"wavelength_nm": 520, "reflectance_percent": 48}, "interband_ε2": {"0.5 eV": 0.61, "0.75 eV": 2.7, "1 eV": 19, "1.25 eV": 20, "1.5 eV": 19, "2 eV": 32, "3 eV": 18, "5 eV": 13}, "colour_CIELAB": {"L*": 77, "a*": 6, "b*": -1, "C*": 6}, "sunlight_absorbed_by_an_opaque_piece_percent": 48, "daylight_through_a_10_nm_film_percent": 19, "absorption_of_a_small_sphere_in_water_um2_per_um3": {"400 to 700 nm": 9.4, "700 to 1350 nm": 2.3}, "mean_interband_ε2_from_800_to_2500_nm": 13}, "structure": {"cell": {"a": 7.995}, "sites": [["Hf", "8c", 0.25, 0.25, 0.25], ["Rh", "2a", 0, 0, 0], ["Rh", "12d", 0.25, 0, 0.5], ["Si", "12e", 0.3199, 0, 0]], "relaxed_in": "r²SCAN", "starting_structure": "a calculated one from the Alexandria database"}, "ground_state": {"method": "r²SCAN", "program": "dft", "energy_above_hull_meV_per_atom": 0, "magnetic_order": "none"}, "notes_on_the_results": {"notes": ["The mean ε₁ first rises through zero at 0.39 eV, but with an ε₂ of 8.0 that is too damped to count as a plasmon. The lowest zero that is sharp, or has little loss, is the plasmon at 20.86 eV.", "Up to 8 eV, the mean ε₂ of the transitions between bands has local peaks of 35 at 1.9 eV and 25 at 2.6 eV. It is already over 1 at 0.3 eV, the lowest energy that is looked at, so no onset is given. A clear window, in which it stays under 1 just above the plasmon, is looked for only where the plasmon lies under 5 eV.", "The absorption of a small sphere of it in water has no strong, clear peak between 0.5 and 5 eV, but rises to 39 μm² per μm³ by 5 eV. The sphere's plasmon needs ε₁ near −3.5 and a small ε₂."]}, "run_times": {"this_property": ["r²SCAN single point with independent-particle optics (17 atoms, 7×7×7 k-mesh, 259 bands, k·p interpolation between the k-points): 1.9 min on 4 vCPUs (AMD EPYC)."]}}